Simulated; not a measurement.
{"property": "formation energy and charge levels of a defect in a 2D semiconductor or insulator", "host": "monolayer WTe₂ (2H)", "formula": "WTe2", "defect": "a vacancy on a site of Te", "symbol": "v_Te", "series": ["Atoms on a site of Te, in monolayer WTe₂, with what is put in changing", "Monolayers with a vacancy on the site of an anion, with the host changing"], "method": "Plane-wave PAW DFT in our DFT code, on a free-standing monolayer that repeats only in its plane, with no symmetry and no vibrations. r²SCAN+rVV10 made 85 rough relaxations in a cell of 36 sites at one k-point, from different sites, remade bonds, random moves and net spins, and from the lowest neutral shapes among 120 relaxations in the learned potential PET-MAD and in another. r²SCAN+rVV10 relaxed the lowest few at each charge in the main cell of 108 sites at Γ, and HSE06, which has no dispersion here, relaxed the lowest few of those, and each charge's shape at the next. r²SCAN+rVV10 also tried HSE06's lowest. rev-vdW-DF2 relaxed only r²SCAN+rVV10's lowest, or failing that HSE06's. Each of these three functionals has its own lattice, which is held. Forces were brought under 0.025 eV/Å. The charges from −2 to +2 were tried. The screened hybrid is a single point on HSE06's structure. It is r²SCAN with a share of exact exchange that follows the sheet's calculated screening, from 5% at short range to 100% at long range. Spin–orbit coupling is only in the values that name it, which are single points with any moment along the normal. Each listed charge's lowest state in the main cell was tested by our DFT code's search for lower electronic states. A charged cell is corrected to a lone defect by our own form of the dielectric-slab correction (after Komsa and others, Phys. Rev. X 4, 031044), with r²SCAN+rVV10's static polarisabilities and the far atoms' potentials.", "lab_check_and_known_error": "This kind missed its lab check for levels, sites and ionisation energies, and passed it for the type of doping. The levels were measured by tunnelling in Mo and W dichalcogenides on substrates, while these sheets are free, and are themselves uncertain by 0.1 to 0.35 eV. With spin–orbit shifts added, HSE06's one-electron levels missed 21 measured depths by 0.30 eV on average (14% of the gap, against a mark of 10%), mostly by being shallower, and ordered 87% of clearly different pairs rightly. Its charge transition levels missed 12 by 0.29 eV (15%), the screened hybrid's by 0.27 (14%), and both ordered only 55% rightly. HSE06 had the measured type of doping in 24 of 26 cases, and the site, shape or spin in 10 of 14, some of them measured on thicker crystals, and two hosts' ionisation energies missed by 3% on average. Before doubtful measurements were set aside those were 25 of 29, 10 of 15 and, for three hosts, 6%. No formation energy was checked against a measurement. In r²SCAN+rVV10, and mostly in Mo and W dichalcogenides, a cell about twice as large moved formation energies and levels by 0.02 eV on average (under 1% of the mean energy or gap), though a shallow carrier's can move by 0.2. In that functional VASP repeated 49 formation energies to 0.02 eV on average (0.7% of their mean size), and 99 levels to under 0.01 eV (0.3% of the gap). In 59 cases from across this kind, a search with three times the starts found an HSE06 state that was over 0.1 eV lower (4% of a typical gap) at 10 of 195 charges, by up to 0.85 eV, though at none in a Mo or W dichalcogenide.", "definitions": "A defect counts as named while its guests stay near their sites and no other atom leaves its own by most of a bond. Other defects of the same atoms, such as swaps, weren't searched in full. Charge transition levels are thermodynamic, between the lowest shapes and spins found at each charge, and include the weakly screened energy of charging a sheet in vacuum. Of the band gaps, only the screened hybrid's and G₀W₀'s have that energy too, so a level just beyond another method's edge (a negative depth) can be inside a free sheet's gap. The screened hybrid's depths can be a few tenths of an eV too large, as its gap is mostly wider than G₀W₀'s and lacks spin–orbit coupling. A substrate or a dielectric would narrow the gap, and make donors and acceptors shallower. A carrier spreads over the cell if its mean weight on the outer half of the atoms is over 60% of that on all. A charge that is only such a carrier isn't counted, and a method that doesn't hold a charge has no value for its levels. A defect that is positive at mid-gap acts as a donor, and one that is negative as an acceptor, while a neutral one may still be a deep trap. There two charges are given where a level lies within 0.1 eV, and a neutral defect's spread carrier counts as given up. The screening length is 2π times the in-plane polarisability. One-electron levels are Kohn–Sham eigenvalues above that method's valence band, aligned by the far atoms with no charge correction. They're among the ten bands on either side of the last filled one, less those that spread over the cell. Without spin or spin–orbit coupling each holds two electrons. HSE06's solid reservoirs have r²SCAN+rVV10's cells, which are scaled to its own minimum unless they hold layers, chains or molecules. In a limit that is rich in one of the host's elements, the monolayer sets the other's, and no further compound is considered. A method in which the monolayer is unstable against its elements has no such limits. Heights count from the bent sheet, and nearest atoms are in Å from the defect's middle, with z along the normal. Moments are Hirshfeld's. A small v is a vacancy.", "notes": ["This semiconducting 2H form of WTe₂ is metastable. In r²SCAN+rVV10 the 1T′ monolayer is 0.12 eV lower for each formula unit.", "In HSE06 the level to the charge +1 lies well inside the valence band, and isn't listed.", "In HSE06 the level to the charge -2 lies well inside the conduction band, and isn't listed."], "host_values": {"lattice_constants_Å": {"HSE06": [3.52], "r²SCAN+rVV10": [3.538], "rev-vdW-DF2": [3.541]}, "bonds_in_HSE06_Å": {"W–Te": [2.71]}, "band_gap_eV": {"HSE06": 1.53, "screened hybrid": 1.9, "r²SCAN+rVV10": 1.18, "rev-vdW-DF2": 1.1, "r²SCAN+rVV10 with spin–orbit coupling": 0.86, "G₀W₀ from r²SCAN, on HSE06's structure": 1.71}, "valence_band_from_the_vacuum_eV": {"HSE06": -5.0, "screened hybrid": -5.2, "r²SCAN+rVV10": -4.88, "rev-vdW-DF2": -4.9, "r²SCAN+rVV10 with spin–orbit coupling": -4.59}, "static_screening_length_in_r²SCAN+rVV10_Å": 61.4, "carriers_trapped_by_the_perfect_sheet": {"about": "In the same cells and methods, the sheet with no defect was searched for a pair of holes or of electrons that traps itself, from joined atoms and broken bonds, and in HSE06 for a single carrier, from a few distortions. A positive depth means that they are lower trapped than in the band, and a negative one that the state is metastable. No barrier to trapping was calculated, and none of this was checked against a measurement.", "states": [{"carriers": "an electron", "structure_in_HSE06": "No bond is made or broken. The largest moment is 0.49 μB, on W.", "transition": "(0/-1)", "below_the_conduction_band_eV": {"HSE06": -0.28, "screened hybrid": -0.08}}]}, "formation_energy_eV_per_formula_unit": {"HSE06": -0.39, "r²SCAN+rVV10": 0.01, "rev-vdW-DF2": 0.06}}, "formation_energy_when_neutral_eV": {"from solid Te (P3_121)": {"HSE06": 2.57, "r²SCAN+rVV10": 2.5, "rev-vdW-DF2": 2.31}, "W-rich": {"HSE06": 2.37}, "Te-rich": {"HSE06": 2.57}}, "charge_with_the_Fermi_level_at_mid_gap": {"HSE06": "0", "screened hybrid": "0", "r²SCAN+rVV10": "0", "rev-vdW-DF2": "0"}, "charges_stable_within_the_gap": {"HSE06": [0, -1], "screened hybrid": [0, -1]}, "charge_transition_levels": [{"transition": "(+2/0)", "from_the_vacuum_eV": {"HSE06": -5.37, "screened hybrid": -5.44, "r²SCAN+rVV10": -5.38, "rev-vdW-DF2": -5.5, "r²SCAN+rVV10 with spin–orbit coupling": -5.27}, "above_the_valence_band_eV": {"HSE06": -0.37, "screened hybrid": -0.24, "r²SCAN+rVV10": -0.51, "rev-vdW-DF2": -0.6, "r²SCAN+rVV10 with spin–orbit coupling": -0.68}, "below_the_conduction_band_eV": {"HSE06": 1.9, "screened hybrid": 2.14, "r²SCAN+rVV10": 1.68, "rev-vdW-DF2": 1.7, "r²SCAN+rVV10 with spin–orbit coupling": 1.54}}, {"transition": "(0/-1)", "from_the_vacuum_eV": {"HSE06": -3.68, "screened hybrid": -3.68, "r²SCAN+rVV10": -3.72, "rev-vdW-DF2": -3.74, "r²SCAN+rVV10 with spin–orbit coupling": -3.68}, "above_the_valence_band_eV": {"HSE06": 1.32, "screened hybrid": 1.52, "r²SCAN+rVV10": 1.16, "rev-vdW-DF2": 1.16, "r²SCAN+rVV10 with spin–orbit coupling": 0.91}, "below_the_conduction_band_eV": {"HSE06": 0.21, "screened hybrid": 0.38, "r²SCAN+rVV10": 0.02, "rev-vdW-DF2": -0.06, "r²SCAN+rVV10 with spin–orbit coupling": -0.06}}], "agreement_of_the_methods": "HSE06, r²SCAN+rVV10 and rev-vdW-DF2 agree on the sign of the formation energy from the elements, and span 0.26 eV, or 10% of the largest. HSE06, screened hybrid, r²SCAN+rVV10 and rev-vdW-DF2 agree on its charge at mid-gap. From the vacuum, the 4 functionals' (+2/0) levels span 0.13 eV, or 9% of HSE06's gap. From the vacuum, the 4 functionals' (0/-1) levels span 0.06 eV, or 4% of HSE06's gap.", "states": [{"charge": 2, "method": "HSE06", "net_spin_μB": 0, "structure": "One Te lies 1.23 Å sideways from a site of W, with 3 W at 2.56 (×2) and 2.80 Å. From it, that site's other neighbours are 4 Te at 3.54 Å. One W lies in the sheet's middle plane, in a hollow, with 2 W at 2.65 Å and 7 Te at 2.73 (×4), 2.80 and 2.90 (×2) Å. A site of Te is empty, and around it W–W is 2.93 Å, against 3.52 Å in the perfect sheet. A site of Te is empty, and around it W–W is 2.93 Å, against 3.52 Å in the perfect sheet. Of the host's atoms, these have drawn together: W–W from 3.52 to 2.93 Å and W–W from 3.52 to 3.12 Å (×2).", "Bader_charges_e": ["Te -0.38", "W +0.67"], "one_electron_levels_in_the_gap_eV": {"HSE06": ["0.74: empty, 68% on W, 32% on Te", "1.00: empty, 67% on W, 33% on Te", "1.31: empty, 53% on Te, 47% on W", "1.39: empty, 64% on W, 36% on Te", "1.49: empty, 62% on W, 37% on Te"], "r²SCAN+rVV10 with spin–orbit coupling": ["0.21 (×2): empty", "0.46 (×2): empty", "0.70 (×2): empty", "0.80 (×2): empty"]}, "charge_correction_eV": 2.59, "nearest_atoms": ["Te -0.42 -0.24 0.00", "W 2.01 1.16 0.00", "W -1.50 -2.56 0.00", "W -2.97 -0.02 0.00", "W 4.44 0.11 0.00", "W 2.31 3.79 0.00", "Te 2.57 -0.79 -1.82", "Te 0.60 2.62 1.82", "Te 0.60 2.62 -1.82", "Te 2.57 -0.79 1.82", "Te 4.04 2.33 1.70", "Te 4.04 2.33 -1.70", "Te -2.83 2.27 1.67", "Te -2.83 2.27 -1.67", "Te 0.55 -3.59 1.67", "Te 0.55 -3.59 -1.67", "Te -2.93 -3.67 1.90", "Te -2.93 -3.67 -1.90", "Te -4.64 -0.70 1.90", "Te -4.64 -0.70 -1.90", "W 2.61 -2.81 0.00", "W -1.13 3.67 0.00"]}, {"charge": 0, "method": "HSE06", "net_spin_μB": 0, "structure": "A site of Te is empty, and around it W–W is 3.07 Å, against 3.52 Å in the perfect sheet. Of the host's atoms, these have drawn together: W–W from 3.52 to 3.07 Å (×3).", "one_electron_levels_in_the_gap_eV": {"HSE06": ["1.43 (×2): empty, 68% on W, 32% on Te"], "r²SCAN+rVV10 with spin–orbit coupling": ["0.75 (×2): empty"]}, "nearest_atoms": ["W 0.00 -1.77 -0.16", "W -1.54 0.89 -0.16", "W 1.54 0.89 -0.16", "Te -1.69 2.91 1.69", "Te 1.68 -2.92 1.69", "Te 3.36 0.01 1.69", "Te 1.69 2.91 1.69", "Te -1.68 -2.92 1.69", "Te -3.36 0.01 1.69", "Te 0.00 0.00 -2.18"], "next_states_found": [{"higher_by_eV": {"HSE06": 1.09}, "net_spin_μB": 0, "structure": "One Te lies 1.26 Å sideways from a site of W, with 3 W at 2.56 (×2) and 2.79 Å. From it, that site's other neighbours are 4 Te at 3.56 Å. One W lies in the sheet's middle plane, in a hollow, with 2 W at 2.65 Å and 7 Te at 2.72 (×4), 2.79 and 2.93 (×2) Å. A site of Te is empty, and around it W–W is 2.85 Å, against 3.52 Å in the perfect sheet. A site of Te is empty, and around it W–W is 2.85 Å, against 3.52 Å in the perfect sheet. Of the host's atoms, these have drawn together: W–W from 3.52 to 2.85 Å and W–W from 3.52 to 3.10 Å (×2)."}]}, {"charge": -1, "method": "HSE06", "net_spin_μB": 1, "structure": "A site of Te is empty, and around it W–W is 3.04, 3.06 and 3.32 Å, against 3.52 Å in the perfect sheet. Of the host's atoms, these have drawn together: W–W from 3.52 to 3.04 Å and W–W from 3.52 to 3.06 Å.", "largest_moments_μB": ["W 0.54", "W 0.50", "W -0.12", "W -0.12"], "one_electron_levels_in_the_gap_eV": {"HSE06": ["0.64: up, filled, 69% on W, 31% on Te"], "r²SCAN+rVV10 with spin–orbit coupling": ["0.45: filled"]}, "charge_correction_eV": 0.67, "nearest_atoms": ["W -1.48 0.87 -0.13", "W 1.55 1.02 -0.19", "W -0.10 -1.86 -0.19", "Te 3.34 0.04 1.65", "Te -3.35 -0.01 1.68", "Te -1.66 2.91 1.69", "Te 1.64 -2.92 1.65", "Te -1.71 -2.94 1.71", "Te 1.69 2.95 1.71", "Te 0.03 -0.02 -2.16"]}], "lowest_neutral_shapes_of_the_search": [{"method": "r²SCAN+rVV10, roughly, in the small cell", "above_the_lowest_eV": 0.0, "net_spin_μB": 0, "structure": "A site of Te is empty, and around it W–W is 3.08 Å, against 3.54 Å in the perfect sheet. Of the host's atoms, these have drawn together: W–W from 3.54 to 3.07 Å and W–W from 3.54 to 3.08 Å (×2)."}, {"method": "r²SCAN+rVV10, roughly, in the small cell", "above_the_lowest_eV": 0.9, "net_spin_μB": 0, "structure": "One Te lies 1.27 Å sideways from a site of W, with 3 W at 2.57 (×2) and 2.82 Å. From it, that site's other neighbours are 4 Te at 3.61 Å. One W lies in the sheet's middle plane, in a hollow, with 2 W at 2.70 Å and 7 Te at 2.73 (×4), 2.82 and 2.92 (×2) Å. A site of Te is empty, and around it W–W is 2.80 Å, against 3.54 Å in the perfect sheet. A site of Te is empty, and around it W–W is 2.80 Å, against 3.54 Å in the perfect sheet. Of the host's atoms, these have drawn together: W–W from 3.54 to 2.80 Å, W–W from 3.54 to 3.12 Å, W–W from 3.54 to 3.13 Å and W–W from 3.54 to 3.18 Å (×2)."}, {"method": "r²SCAN+rVV10, roughly, in the small cell", "above_the_lowest_eV": 1.41, "net_spin_μB": 0, "structure": "One Te lies in the sheet's middle plane, bridging two atoms, with 3 W at 2.63 (×2) and 3.06 Å. One W lies in the sheet's middle plane, in a hollow, with 2 W at 2.66 Å and 7 Te at 2.69 (×4), 2.99 (×2) and 3.06 Å. A site of Te is empty, and around it W–W is 4.20 Å, against 3.54 Å in the perfect sheet. A site of Te is empty, and around it W–W is 4.20 Å, against 3.54 Å in the perfect sheet. A site of W is empty, and around it Te–Te is 3.64 (×2) and 3.85 (×2) Å, against 3.54 and 3.60 Å in the perfect sheet. Of the host's atoms, these have drawn together: W–W from 3.54 to 3.17 Å (×2)."}, {"method": "r²SCAN+rVV10, roughly, in the small cell", "above_the_lowest_eV": 2.09, "net_spin_μB": 0, "structure": "One W lies 0.32 Å along the normal and 1.18 Å sideways from a site of W, with 3 W at 2.60, 2.86 and 3.54 Å and 6 Te at 2.73 (×3), 2.97 (×2) and 3.41 Å. From it, that site's other neighbours are 1 Te at 4.11 Å. A site of Te is empty, and around it W–W is 3.07 Å, against 3.54 Å in the perfect sheet. Those two sites are 2.72 Å apart. Of the host's atoms, these have drawn together: W–W from 3.54 to 3.07 Å."}], "run_times": ["r²SCAN+rVV10 single point in our DFT code (36 atoms): 15 s on 4 vCPUs (AMD EPYC).", "r²SCAN+rVV10 rough relaxations of the search, up to eight in turn, in our DFT code, 21 runs (35 atoms): 35 to 1,811 s each on 4 vCPUs (AMD EPYC, Intel Xeon).", "relaxations with a learned potential, and not DFT (35 atoms): 5 s on one shared H100.", "relaxations with the learned potential PET-MAD, and not DFT (35 atoms): 74 s on 16 vCPUs (AMD EPYC).", "r²SCAN+rVV10 single point in our DFT code, 7 runs (107 to 108 atoms): 45 to 154 s each on 16 vCPUs (AMD EPYC, Intel Xeon).", "r²SCAN+rVV10 relaxation in our DFT code, 11 runs (107 atoms): 75 to 645 s each on 16 vCPUs (AMD EPYC, AMD EPYC 9755, Intel Xeon).", "HSE06 single point in our DFT code (108 atoms): 13 s on one H100.", "HSE06 relaxation in our DFT code, 8 runs (107 atoms): 332 to 5,299 s each on 16 vCPUs (AMD EPYC, AMD EPYC 9755, Intel Xeon).", "HSE06 relaxation in our DFT code, 9 runs (107 atoms): 11 to 26 s each on one H200.", "HSE06 search for a lower electronic state in our DFT code, 5 runs (107 atoms): 850 to 4,497 s each on 32 vCPUs (AMD EPYC, Intel Xeon).", "r²SCAN+rVV10 search for a lower electronic state in our DFT code, 7 runs (107 atoms): 350 to 987 s each on 16 vCPUs (AMD EPYC, Intel Xeon).", "screened hybrid single point in our DFT code (108 atoms): 33 s on one H200.", "screened hybrid single point with a search for a lower electronic state in our DFT code, 2 runs (107 atoms): 2,908 to 7,388 s each on 32 vCPUs (Intel Xeon).", "rev-vdW-DF2 single point in our DFT code (108 atoms): 26 s on 16 vCPUs (AMD EPYC).", "rev-vdW-DF2 relaxation with a search for a lower electronic state in our DFT code, 5 runs (107 atoms): 58 to 351 s each on 16 vCPUs (AMD EPYC, Intel Xeon).", "r²SCAN+rVV10 spin–orbit single point in our DFT code (108 atoms): 17 s on one H200.", "r²SCAN+rVV10 spin–orbit single point with a search for a lower electronic state in our DFT code (107 atoms): 681 s on 32 vCPUs (Intel Xeon).", "HSE06 search for a lower electronic state in our DFT code, 2 runs (107 atoms): 56 to 62 s each on one H200.", "screened hybrid single point with a search for a lower electronic state in our DFT code, 2 runs (107 atoms): 51 to 156 s each on one H200.", "r²SCAN+rVV10 spin–orbit single point with a search for a lower electronic state in our DFT code, 3 runs (107 atoms): 25 to 80 s each on one H200.", "screened hybrid single point with a search for a lower electronic state in our DFT code (107 atoms): 60 s on one H100.", "r²SCAN+rVV10 spin–orbit single point with a search for a lower electronic state in our DFT code (107 atoms): 25 s on one H100."]}